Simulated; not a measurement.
{"formula": "C13H15NO5", "space_group": "P-1", "property": "Bader charges", "method": {"name": "r²SCAN+rVV10, with Bader's analysis of the density", "program": "our DFT code", "known_error": "In our tests on over 100 crystals, our DFT code's and VASP's mean charges of an element differed by 0.01 e in the median, and by about 0.3 e at most, in perchlorates, where our DFT code's match a calculation with all the electrons."}, "notes": ["Sites are numbered by element in the order of the structure's list, and are given only where an element's atoms differ by 0.05 e or more.", "A Bader charge is not an oxidation state: in a salt it's usually smaller, and in an alloy it also counts how the atoms share the space.", "Our own script averages the atoms' charges, and gives any maximum of the density on a bond between two like atoms of a non-metal or metalloid to those atoms.", "The remaining notes are on the crystal's structure and ground state.", "In a crystal of molecules, the gap in r²SCAN+rVV10 was typically 35 to 45% narrower than by G₀W₀ in our tests."], "structure": {"cell": {"a": 6.566, "b": 8.144, "c": 12.24, "alpha": 85.35, "beta": 79.32, "gamma": 66.62}, "sites": [["C", "2i", 0.043, 0.1195, 0.1703], ["C", "2i", 0.0703, 0.2106, 0.0729], ["C", "2i", 0.0789, 0.6361, 0.0976], ["C", "2i", 0.0922, 0.7351, -0.0027], ["C", "2i", 0.1482, 0.5646, 0.6145], ["C", "2i", 0.151, 0.9189, 0.7986], ["C", "2i", 0.2183, 0.69, 0.4283], ["C", "2i", 0.2431, 0.5883, 0.161], ["C", "2i", 0.2806, 0.7794, 0.9653], ["C", "2i", 0.3145, 0.8686, 0.8665], ["C", "2i", 0.3498, 0.0551, 0.6653], ["C", "2i", 0.4349, 0.1, 0.3839], ["C", "2i", 0.4288, 0.643, 0.1315], ["H", "2i", 0.0657, 0.4003, 0.8779], ["H", "2i", -0.0171, 0.5702, 0.6066], ["H", "2i", 0.0286, 0.8262, 0.5697], ["H", "2i", 0.065, 0.6899, 0.4066], ["H", "2i", 0.1655, 0.0765, 0.2261], ["H", "2i", 0.2185, 0.2415, 0.0478], ["H", "2i", 0.1584, 0.5764, 0.7009], ["H", "2i", 0.2558, 0.7998, 0.386], ["H", "2i", 0.2426, 0.5087, 0.2362], ["H", "2i", 0.3109, 0.7422, 0.5721], ["H", "2i", 0.279, 0.4402, 0.5803], ["H", "2i", 0.3553, 0.5617, 0.4067], ["H", "2i", 0.3031, 0.1522, 0.5981], ["H", "2i", 0.3808, 0.1204, 0.7315], ["H", "2i", 0.4641, 0.8979, 0.8459], ["O", "2i", 0.1612, 1.0078, 0.7012], ["O", "2i", 0.2642, 0.0616, 0.404], ["O", "2i", 0.422, 0.382, 0.8154], ["O", "2i", 0.4443, 0.2453, 0.4037], ["O", "2i", 0.4403, 0.7353, 0.0313], ["N", "2i", 0.1796, 0.7171, 0.5498]], "relaxed_in": "r²SCAN+rVV10", "starting_structure": "a measured one from the Crystallography Open Database"}, "values": {"mean_charges_e": {"C": 0.4, "H": 0.14, "O": -1.23, "N": -1.15}, "charges_of_unlike_sites_e": {"C1": -0.02, "C2": -0.03, "C3": -0.04, "C4": 0.03, "C5": 0.25, "C6": 0.55, "C7": 0.26, "C8": -0.01, "C9": 0.49, "C10": 0.03, "C11": 0.43, "C12": 1.76, "C13": 1.48, "H1": 0.13, "H2": 0.06, "H3": 0.51, "H4": 0.04, "H5": 0.09, "H6": 0.09, "H7": 0.09, "H8": 0.12, "H9": 0.09, "H10": 0.52, "H11": 0.06, "H12": 0.07, "H13": 0.08, "H14": 0.08, "H15": 0.07, "O1": -1.16, "O2": -1.29, "O3": -1.24, "O4": -1.29, "O5": -1.17}, "mean_basin_volumes_Å3": {"C": 9.2, "H": 5.5, "O": 16.0, "N": 10.8}}, "ground_state": {"method": "r²SCAN+rVV10", "program": "our DFT code", "energy_above_hull_meV_per_atom": 191, "magnetic_order": "none"}, "notes_on_the_results": {"notes": ["The remaining notes are on the crystal's structure and ground state.", "Its volume ends 7% smaller than in the measured structure from which it began. The calculation leaves out thermal and zero-point expansion."]}, "run_times": {"this_property": ["Our DFT code, r²SCAN+rVV10 single point with Bader charges (68 atoms, 80 k-points): 50 s on 16 vCPUs (Intel Xeon)."]}}